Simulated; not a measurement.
{"formula": "Ba3GeO", "space_group": "Pnma", "property": "core-level shift in X-ray photoemission", "of": {"line": "Ge 3d", "reference": "germanium, in space group 227"}, "method": {"name": "r²SCAN without spin–orbit coupling, with a core electron taken out of one atom in a supercell of 40 atoms, and the valence electrons relaxed (ΔSCF). Our own script subtracts the reference crystal's result", "program": "VASP 6.6.1, with our DFT code and pydefect 0.10.1 for a charged supercell's images", "known_error": "In our tests on 16 lines of oxides with a gap, 11 shifts were 0.4 to 1.5 eV above the measured ones, by 1.1 on average, and the others, which were Ti's and those of the narrow-gap Bi₂O₂Se, were up to 0.8 below them."}, "notes": ["The hole leaves the supercell charged. The screening part includes a correction of +0.14 eV for its periodic images, with the electrons' permittivity of 14.0 to 14.2 that our DFT code gives in r²SCAN.", "Counted from the valence band's top, as the known error's measurements of such crystals are too, a shift tells as much of that top as of the atom's charge. Counted from the Fermi level, as most spectra are, the line would lie higher by up to that top's real distance from the conduction band. The top is r²SCAN's, whose error differs between kinds of state, so a small shift between two crystals with unlike tops may be the functional's.", "The reference is counted from its valence band's top, so the shift is higher than it would be from its Fermi level, by up to its gap. The reference's hole is corrected for its periodic images, and that is subtracted with it.", "A positive shift is a higher binding energy than the reference's. The initial-state part is from the level's depth in the ground state, and the screening part is positive where the hole is screened less well than in the reference. Satellites, vibrations and surfaces are left out.", "The level's depth is from the crystal's own cell, and the screening part from two runs of the supercell with the same settings, with the hole and without. There the hole's atom is a species of its own, and the others may have softer PAW files.", "The reference was calculated at its measured structure."], "caution": "The crystal's structure or ground state is in some doubt; see the notes after the results.", "structure": {"cell": {"a": 7.58, "b": 10.705, "c": 7.511}, "sites": [["Ba", "4c", 0.0148, 0.25, 0.073], ["Ba", "8d", 0.217, 0.0379, 0.7162], ["Ge", "4c", 0.4706, 0.25, 0.9902], ["O", "4a", 0, 0, 0]], "relaxed_in": "r²SCAN+rVV10", "starting_structure": "a calculated one from the Materials Project"}, "values": {"binding_energy_from_the_valence_band_top_eV": 27.69, "binding_energy_shift_eV": -1.67, "initial_state_part_eV": -1.53, "screening_part_eV": -0.14, "counted_from": "the valence band's top", "reference_counted_from": "the valence band's top"}, "ground_state": {"method": "r²SCAN+rVV10", "program": "our DFT code", "energy_above_hull_meV_per_atom": 0, "magnetic_order": "none"}, "notes_on_the_results": {"notes": ["The remaining notes are on the crystal's structure and ground state.", "In r²SCAN+rVV10, a gap as narrow as this crystal's is often half the real one, or less."]}, "run_times": {"this_property": ["Our DFT code, r²SCAN DFPT permittivity and Born charges with their ground state (20 atoms, 72 k-points, 486-point k-mesh for the density and further k-points of its own for the field's response): 10 s on one H100 GPU.", "Our DFT code, r²SCAN DFPT permittivity and Born charges with their ground state (2 atoms, 9×9×9 k-mesh, 9×9×9 k-mesh for the density and further k-points of its own for the field's response): 6 s on 4 vCPUs (AMD EPYC).", "pydefect, image-charge correction, 2 runs: 2 to 3 s each on 4 vCPUs (AMD EPYC).", "Its runs, timed or not, include those on its reference."]}}